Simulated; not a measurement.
{"formula": "Sc3Zn5", "space_group": "I4/mmm", "property": "surface energy and work function", "of": {"face": "(0 0 1)", "terminations": ["ScZn, with 2 Zn at 1.55 Å beneath it as cut", "2 Zn, with Sc at 1.62 Å beneath it as cut"]}, "method": {"name": "r²SCAN on a slab", "program": "dft", "known_error": "In our r²SCAN tests, work functions were 0.2 eV too low on average and up to 0.7 (37 faces of 16 crystals), and five elements' mean surface energies within 21% of measurement; compounds' are untested."}, "notes": ["The surface stress is rough: in our test on one face of a metal, it went from 0.8 to 1.9 N/m with the mesh and the thickness.", "The cut breaks 29.4 Zn–Zn (2.74 to 3.11 Å), 24.5 Sc–Zn (2.74 to 3.17 Å) and 4.9 Sc–Sc (3.50 Å) bonds per nm², for the two new faces together.", "The slab's two sides differ, so its energy and stress are their means, and any pair of numbers is in the order of the terminations.", "The slab is bare and stoichiometric. A learned potential (PET-OMat) chose its cut and starting positions, from which r²SCAN relaxed it, with its middle held. A reconstruction may have been missed, and no other thickness was tried."], "values": {"mean_surface_energy_J_per_m2": 1.46, "work_function_eV": [3.28, 3.95], "mean_tensile_surface_stress_averaged_over_directions_N_per_m": 1.5, "outer_atoms_move_out_from_slab_middle_A": [{"Sc": 0.03, "Zn": -0.13}, {"Zn": -0.04}]}, "structure": {"cell": {"a": 4.517, "c": 13.344}, "sites": [["Sc", "2a", 0, 0, 0], ["Sc", "4e", 0, 0, 0.2624], ["Zn", "2b", 0, 0, 0.5], ["Zn", "8g", 0, 0.5, 0.1164]], "relaxed_in": "r²SCAN", "starting_structure": "a calculated one from the Alexandria database", "slab": {"atoms": 16, "thickness_A": 13.3, "surface_cell": {"a": 4.52, "b": 4.52, "gamma": 90.0}}}, "ground_state": {"method": "r²SCAN", "program": "dft", "energy_above_hull_meV_per_atom": 46, "magnetic_order": "none"}, "run_times": {"this_property": ["The learned potential PET-OMat, first guess at the structure, which DFT may not use (8 atoms): 13 s on 4 vCPUs (AMD EPYC).", "The learned potential PET-OMat, screening and relaxations of candidate slabs, 4 runs (at most 112 atoms): from 32 s (1 face) to 3.0 min (14 faces) on 16 vCPUs, summing to 5.2 min.", "r²SCAN relaxation in a fixed cell, 5 runs (cell with vacuum): from 9 s (16 atoms, 64 k-points, 4 steps) to 2.1 min (48 atoms, 24 k-points, 5 steps) on 16 vCPUs, summing to 5.1 min.", "r²SCAN single point, 8 runs: from 19 s (16 atoms, 768 k-points) to 2.9 min (48 atoms, 48 k-points, cell with vacuum) on 16 vCPUs, summing to 10 min.", "r²SCAN single point, 2 runs: 46 s (8 atoms, 1,440 k-points) and 1.7 min (16 atoms, 144 k-points, cell with vacuum) on 4 vCPUs (Intel Xeon).", "Together these used 5.6 vCPU-hours.", "These runs were for 5 cuts of its faces together."]}}